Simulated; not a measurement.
{"material": "amorphous Al₂O₃ on GaP", "family": "amorphous insulators on silicon, germanium and other cubic channels", "design": {"channel": "GaP", "host": "Al", "guest": null, "share": 0.5, "nitrogen": 0}, "what": "one periodic stack of amorphous Al₂O₃ and GaP(001), with two interfaces", "formula": "Al58Ga48O99P40", "method": "A stack is periodic, with two abrupt interfaces on GaP(001), and has no native oxide, interlayer, hydrogen or fixed charge. Both of the channel's faces end in Ga. The insulator has just enough extra anions to take the electrons of the faces' cut bonds. The insulator was melted and quenched between the faces by the learned potential PET-MAD, with every mass set to 25 u, under restraints that keep the channel whole, its back bonds free of anions, the anions apart and the film unpolarised. Then r²SCAN relaxed it for up to about eight steps at one k-point, with the channel's inner planes held, and lined up the two sides by the potentials at their atoms. The insulator's edges are medians over 6 cells of the glass alone, which PET-MAD quenched and r²SCAN relaxed. They are from PBE0 with 1/ε∞ of exact exchange, in one snapshot of PET-MAD's zero-point and 300 K vibrations. The channel's edges are HSE06's at r²SCAN's lattice, with the valence edge raised as spin–orbit coupling raises r²SCAN's. The code is our DFT code, but for the channel's lattice and spin–orbit shift and the glass's ε∞, which are VASP's.", "check_against_measurements": {"summary": "This method failed its check, against internal photoemission from one group on 12 channels and photoemission from seven groups on silicon. Between channels, a change in the insulator's conduction edge over the channel's valence edge was 0.68 eV off (root mean square), where 0.5 was allowed and predicting no change gives 0.70. A change of insulator was 0.69 eV off for electrons, against 0.64, and 0.87 for holes, against 0.92. Without silica, both were about twice as far off as predicting no change. Against internal photoemission, the conduction edges of insulators other than silica lay 0.5 eV too low on silicon, on average, and 0.5 eV too high on germanium. Barriers for holes were 0.7 eV too high on average, and Al₂O₃'s and HfO₂'s on silicon 0.9 to 2.3 eV too high. Nine of the alloy channels weren't compared, SiGe among them. The channel's gap, which the barrier for electrons subtracts, is unchecked, as are the density, the permittivity and the bonds.", "properties": {}}, "caveats": ["The potential feels no long-range field, and it sets where the ions near the interface end up, and so the interface's dipole. Melting eight pairs again in r²SCAN moved their mean barriers by up to 0.7 eV, and the standard errors leave that out.", "A stack has a gap if r²SCAN gives it over 0.3 eV at its one k-point. The others are averaged in, and the mean is unsound if they are the majority.", "By our own rule, a cell is partly crystallised if its cations' strongest Bragg peak is over half a perfect crystal's. Glassy ones have 0.15 to 0.4 of it, and some lie between.", "The hybrid's gaps of these glasses can miss those of real films by about 2 eV either way. Silica's is 9.9 eV against a measured 8.9 (Afanas'ev and Stesmans, 2000)."], "against_photoemission": "In this design's mean, the insulator's conduction edge over the channel's valence edge is within 0.1 eV of one group's measured value, and the barrier for holes is 1.12 eV above what follows from that group's gap of the insulator.", "this_stack": {"electron_barrier_ev": 2.203, "hole_barrier_ev": 2.81, "r2scan_gap_at_one_k_point_ev": 2.135}, "mean_of_all_stacks": {"electron_barrier_ev": 1.898, "hole_barrier_ev": 3.115, "percent_with_a_gap": 100.0}, "partly_crystallised": false, "strongest_bragg_peak_of_the_cations": 0.212, "mean_atom_of_the_channel_faces": {"bonds_to_insulator_anions": 2.0, "bonds_to_insulator_cations": 0.438, "bonds_along_the_face": 0.0, "share_with_under_four_bonds": 0.0}, "largest_force_left_ev_angstrom": 0.116, "quench_ps": 13.8, "structure_from_learned_potential": {"lattice_angstrom": [[10.9, 0.0, 0.0], [0.0, 10.9, 0.0], [0.0, 0.0, 30.705]], "sites_fractional": [["Ga", 0.9988, 0.0034, 0.4438], ["Ga", 0.2807, 0.2724, 0.4419], ["Ga", 0.022, 0.5082, 0.4333], ["Ga", 0.2324, 0.7167, 0.4475], ["Ga", 0.5198, 0.009, 0.455], ["Ga", 0.7915, 0.2943, 0.4432], ["Ga", 0.4872, 0.5061, 0.4316], ["Ga", 0.7725, 0.7792, 0.4454], ["P", 0.1412, 0.3738, 0.3945], ["P", 0.3873, 0.1197, 0.4039], ["P", 0.1323, 0.875, 0.4037], ["P", 0.3666, 0.6371, 0.3937], ["P", 0.6357, 0.3831, 0.3995], ["P", 0.8798, 0.1354, 0.4012], ["P", 0.6309, 0.886, 0.4027], ["P", 0.88, 0.6369, 0.3995], ["Ga", 0.0053, 0.2529, 0.3542], ["Ga", 0.2562, 0.001, 0.3577], ["Ga", 0.0055, 0.7583, 0.3555], ["Ga", 0.2529, 0.5031, 0.351], ["Ga", 0.5057, 0.2489, 0.3569], ["Ga", 0.7534, 0.0067, 0.3559], ["Ga", 0.5066, 0.7605, 0.3552], ["Ga", 0.7572, 0.5082, 0.3547], ["P", 0.125, 0.125, 0.3106], ["P", 0.375, 0.375, 0.3106], ["P", 0.125, 0.625, 0.3106], ["P", 0.375, 0.875, 0.3106], ["P", 0.625, 0.125, 0.3106], ["P", 0.875, 0.375, 0.3106], ["P", 0.625, 0.625, 0.3106], ["P", 0.875, 0.875, 0.3106], ["Ga", 0.0, 0.0, 0.2662], ["Ga", 0.25, 0.25, 0.2662], ["Ga", 0.0, 0.5, 0.2662], ["Ga", 0.25, 0.75, 0.2662], ["Ga", 0.5, 0.0, 0.2662], ["Ga", 0.75, 0.25, 0.2662], ["Ga", 0.5, 0.5, 0.2662], ["Ga", 0.75, 0.75, 0.2662], ["P", 0.125, 0.375, 0.2219], ["P", 0.375, 0.125, 0.2219], ["P", 0.125, 0.875, 0.2219], ["P", 0.375, 0.625, 0.2219], ["P", 0.625, 0.375, 0.2219], ["P", 0.875, 0.125, 0.2219], ["P", 0.625, 0.875, 0.2219], ["P", 0.875, 0.625, 0.2219], ["Ga", 0.0, 0.25, 0.1775], ["Ga", 0.25, 0.0, 0.1775], ["Ga", 0.0, 0.75, 0.1775], ["Ga", 0.25, 0.5, 0.1775], ["Ga", 0.5, 0.25, 0.1775], ["Ga", 0.75, 0.0, 0.1775], ["Ga", 0.5, 0.75, 0.1775], ["Ga", 0.75, 0.5, 0.1775], ["P", 0.125, 0.125, 0.1331], ["P", 0.375, 0.375, 0.1331], ["P", 0.125, 0.625, 0.1331], ["P", 0.375, 0.875, 0.1331], ["P", 0.625, 0.125, 0.1331], ["P", 0.875, 0.375, 0.1331], ["P", 0.625, 0.625, 0.1331], ["P", 0.875, 0.875, 0.1331], ["Ga", 0.0072, 0.9933, 0.0897], ["Ga", 0.2586, 0.2474, 0.0878], ["Ga", 0.0001, 0.4933, 0.0877], ["Ga", 0.259, 0.7418, 0.0897], ["Ga", 0.507, 0.997, 0.089], ["Ga", 0.7561, 0.2447, 0.0876], ["Ga", 0.5071, 0.4943, 0.0853], ["Ga", 0.7531, 0.7412, 0.0883], ["P", 0.1315, 0.3693, 0.043], ["P", 0.3901, 0.1208, 0.0428], ["P", 0.1352, 0.8678, 0.0479], ["P", 0.3762, 0.6205, 0.0409], ["P", 0.6394, 0.3647, 0.0403], ["P", 0.8862, 0.1143, 0.0418], ["P", 0.6302, 0.8687, 0.0437], ["P", 0.8711, 0.6125, 0.0422], ["Ga", 0.046, 0.208, 0.0024], ["Ga", 0.2667, 0.9835, 0.004], ["Ga", 0.0142, 0.7361, 0.0064], ["Ga", 0.2195, 0.5238, 0.9977], ["Ga", 0.5183, 0.2356, 0.995], ["Ga", 0.7867, 0.9599, 0.0023], ["Ga", 0.481, 0.7713, 0.9998], ["Ga", 0.7666, 0.4803, 0.9901], ["O", 0.8622, 0.3632, 0.578], ["O", 0.1002, 0.8326, 0.8252], ["O", 0.289, 0.5947, 0.6381], ["O", 0.4898, 0.3964, 0.8788], ["Al", 0.2348, 0.1677, 0.6252], ["Al", 0.3142, 0.6505, 0.5824], ["O", 0.3035, 0.5134, 0.5442], ["O", 0.6527, 0.4771, 0.8055], ["O", 0.1982, 0.0308, 0.7968], ["O", 0.6057, 0.0437, 0.6659], ["O", 0.8717, 0.7923, 0.5516], ["O", 0.9039, 0.5595, 0.5344], ["Al", 0.9589, 0.0238, 0.8622], ["Al", 0.713, 0.6266, 0.8249], ["O", 0.2492, 0.4719, 0.9429], ["Al", 0.7614, 0.3801, 0.8329], ["Al", 0.8093, 0.2829, 0.7549], ["O", 0.3702, 0.8833, 0.9722], ["O", 0.576, 0.1238, 0.4945], ["O", 0.6459, 0.2752, 0.6475], ["O", 0.489, 0.5902, 0.4849], ["Al", 0.1915, 0.0852, 0.7441], ["Al", 0.9211, 0.0264, 0.7512], ["O", 0.1672, 0.0946, 0.9748], ["Al", 0.9159, 0.9329, 0.5234], ["O", 0.9611, 0.6704, 0.6197], ["O", 0.7352, 0.9572, 0.9433], ["O", 0.8649, 0.128, 0.8946], ["O", 0.3876, 0.394, 0.4616], ["Al", 0.9808, 0.7521, 0.8455], ["O", 0.9371, 0.3578, 0.7179], ["O", 0.4376, 0.9221, 0.8783], ["O", 0.6401, 0.1623, 0.5733], ["O", 0.5357, 0.3756, 0.5389], ["O", 0.6356, 0.7729, 0.6406], ["Al", 0.2305, 0.868, 0.5355], ["Al", 0.625, 0.2535, 0.5266], ["O", 0.3035, 0.2028, 0.7385], ["O", 0.2592, 0.4732, 0.8672], ["O", 0.3943, 0.586, 0.8047], ["O", 0.8791, 0.4367, 0.947], ["O", 0.1258, 0.4968, 0.7937], ["Al", 0.6393, 0.035, 0.7253], ["Al", 0.6323, 0.6336, 0.9183], ["Al", 0.9133, 0.5336, 0.8998], ["O", 0.7895, 0.6824, 0.9218], ["O", 0.0348, 0.6338, 0.8841], ["Al", 0.5962, 0.3498, 0.9202], ["O", 0.6389, 0.1981, 0.949], ["O", 0.8993, 0.8764, 0.467], ["O", 0.1798, 0.2641, 0.6693], ["Al", 0.2799, 0.4482, 0.8116], ["O", 0.6423, 0.0498, 0.8622], ["Al", 0.786, 0.6684, 0.5362], ["O", 0.9912, 0.3861, 0.8772], ["O", 0.4154, 0.3659, 0.7952], ["O", 0.0381, 0.1265, 0.728], ["O", 0.1427, 0.6495, 0.5656], ["O", 0.5491, 0.1919, 0.7322], ["Al", 0.5952, 0.6426, 0.6081], ["Al", 0.489, 0.9796, 0.8293], ["O", 0.7369, 0.321, 0.8877], ["O", 0.303, 0.8172, 0.5832], ["Al", 0.1606, 0.1302, 0.5283], ["O", 0.7769, 0.001, 0.5328], ["Al", 0.8371, 0.8338, 0.9281], ["O", 0.5266, 0.9666, 0.5881], ["O", 0.6067, 0.0074, 0.7838], ["O", 0.7157, 0.3882, 0.7239], ["Al", 0.5557, 0.9079, 0.6418], ["Al", 0.342, 0.3731, 0.908], ["O", 0.6298, 0.7237, 0.7866], ["Al", 0.881, 0.534, 0.6016], ["O", 0.6884, 0.7127, 0.4946], ["O", 0.4379, 0.3857, 0.6889], ["O", 0.7928, 0.1154, 0.7335], ["O", 0.6733, 0.8631, 0.7193], ["O", 0.8837, 0.0383, 0.809], ["O", 0.306, 0.7808, 0.4953], ["O", 0.2184, 0.2293, 0.4918], ["O", 0.1772, 0.2826, 0.8151], ["O", 0.709, 0.2432, 0.8016], ["Al", 0.7957, 0.3138, 0.6291], ["O", 0.0215, 0.2412, 0.9445], ["Al", 0.2241, 0.8611, 0.7915], ["Al", 0.2921, 0.3343, 0.705], ["Al", 0.6222, 0.0136, 0.54], ["O", 0.5879, 0.6236, 0.8643], ["O", 0.1085, 0.6344, 0.9739], ["Al", 0.7195, 0.0889, 0.8145], ["O", 0.4013, 0.8929, 0.6548], ["O", 0.1751, 0.729, 0.754], ["O", 0.6395, 0.4942, 0.9481], ["Al", 0.509, 0.4902, 0.8314], ["Al", 0.466, 0.7131, 0.7779], ["O", 0.9306, 0.8682, 0.7358], ["O", 0.4865, 0.674, 0.5662], ["O", 0.057, 0.3892, 0.5358], ["O", 0.9391, 0.2351, 0.6385], ["Al", 0.7078, 0.092, 0.9115], ["O", 0.0265, 0.0601, 0.5013], ["Al", 0.3965, 0.8173, 0.9161], ["O", 0.1965, 0.938, 0.7199], ["O", 0.2779, 0.0218, 0.5442], ["O", 0.8175, 0.5298, 0.8547], ["O", 0.4026, 0.1207, 0.8199], ["Al", 0.4006, 0.5557, 0.6822], ["O", 0.1366, 0.7727, 0.6638], ["O", 0.9188, 0.874, 0.8812], ["Al", 0.2392, 0.146, 0.8398], ["O", 0.1313, 0.5874, 0.473], ["O", 0.9163, 0.4042, 0.461], ["Al", 0.5175, 0.7338, 0.5104], ["Al", 0.8393, 0.4957, 0.7046], ["Al", 0.246, 0.892, 0.6675], ["O", 0.2558, 0.4901, 0.7167], ["O", 0.8507, 0.7256, 0.8076], ["Al", 0.8952, 0.2928, 0.9114], ["Al", 0.5595, 0.1509, 0.6223], ["Al", 0.1481, 0.1606, 0.9222], ["O", 0.5498, 0.571, 0.656], ["O", 0.7652, 0.6415, 0.7174], ["Al", 0.4269, 0.4587, 0.5139], ["O", 0.212, 0.011, 0.6311], ["O", 0.1063, 0.0816, 0.8742], ["Al", 0.0302, 0.3275, 0.5917], ["Al", 0.1413, 0.5732, 0.7447], ["O", 0.2818, 0.7192, 0.9043], ["O", 0.5276, 0.7348, 0.9431], ["O", 0.0721, 0.8762, 0.5458], ["O", 0.2739, 0.2246, 0.8952], ["Al", 0.1461, 0.5236, 0.5281], ["O", 0.395, 0.1516, 0.6179], ["O", 0.468, 0.6733, 0.7202], ["Al", 0.8953, 0.3993, 0.5195], ["O", 0.5306, 0.8974, 0.5034], ["O", 0.7654, 0.2992, 0.503], ["O", 0.7278, 0.5953, 0.5824], ["Al", 0.1938, 0.5919, 0.904], ["O", 0.0522, 0.4633, 0.6218], ["Al", 0.7736, 0.7731, 0.7559], ["Al", 0.064, 0.7867, 0.716], ["Al", 0.0134, 0.7469, 0.5731], ["Al", 0.1022, 0.6086, 0.646], ["Al", 0.4395, 0.2169, 0.7755], ["Al", 0.5858, 0.323, 0.699], ["Al", 0.0447, 0.375, 0.8227], ["Al", 0.0186, 0.2494, 0.6878], ["O", 0.3906, 0.8532, 0.7934], ["O", 0.1376, 0.2059, 0.5812], ["O", 0.0239, 0.6051, 0.705], ["O", 0.9, 0.3478, 0.7993], ["O", 0.449, 0.328, 0.9525], ["O", 0.9104, 0.85, 0.9791], ["Al", 0.357, 0.9744, 0.5971], ["O", 0.8148, 0.467, 0.6493], ["Al", 0.6198, 0.701, 0.6944]]}, "structure_after_r2scan": {"lattice_angstrom": [[10.9, 0.0, 0.0], [0.0, 10.9, 0.0], [0.0, 0.0, 30.705]], "sites_fractional": [["Ga", 0.9878, 0.9993, 0.4457], ["Ga", 0.2686, 0.2694, 0.4442], ["Ga", 0.012, 0.5085, 0.4344], ["Ga", 0.2273, 0.7098, 0.4476], ["Ga", 0.5096, 0.0136, 0.4553], ["Ga", 0.785, 0.2926, 0.4455], ["Ga", 0.479, 0.5002, 0.4321], ["Ga", 0.7544, 0.778, 0.4449], ["P", 0.1338, 0.3741, 0.3957], ["P", 0.378, 0.121, 0.4045], ["P", 0.1266, 0.8728, 0.4059], ["P", 0.362, 0.6333, 0.3934], ["P", 0.6312, 0.381, 0.4003], ["P", 0.8763, 0.136, 0.4021], ["P", 0.6204, 0.8892, 0.4018], ["P", 0.8721, 0.6382, 0.4002], ["Ga", 0.0023, 0.2512, 0.3544], ["Ga", 0.2521, 0.9983, 0.358], ["Ga", 0.002, 0.7563, 0.356], ["Ga", 0.2485, 0.4989, 0.3511], ["Ga", 0.5019, 0.2472, 0.3572], ["Ga", 0.7515, 0.0055, 0.3562], ["Ga", 0.5031, 0.7584, 0.355], ["Ga", 0.754, 0.5056, 0.355], ["P", 0.125, 0.125, 0.3106], ["P", 0.375, 0.375, 0.3106], ["P", 0.125, 0.625, 0.3106], ["P", 0.375, 0.875, 0.3106], ["P", 0.625, 0.125, 0.3106], ["P", 0.875, 0.375, 0.3106], ["P", 0.625, 0.625, 0.3106], ["P", 0.875, 0.875, 0.3106], ["Ga", 0.0, 0.0, 0.2662], ["Ga", 0.25, 0.25, 0.2662], ["Ga", 0.0, 0.5, 0.2662], ["Ga", 0.25, 0.75, 0.2662], ["Ga", 0.5, 0.0, 0.2662], ["Ga", 0.75, 0.25, 0.2662], ["Ga", 0.5, 0.5, 0.2662], ["Ga", 0.75, 0.75, 0.2662], ["P", 0.125, 0.375, 0.2219], ["P", 0.375, 0.125, 0.2219], ["P", 0.125, 0.875, 0.2219], ["P", 0.375, 0.625, 0.2219], ["P", 0.625, 0.375, 0.2219], ["P", 0.875, 0.125, 0.2219], ["P", 0.625, 0.875, 0.2219], ["P", 0.875, 0.625, 0.2219], ["Ga", 0.0, 0.25, 0.1775], ["Ga", 0.25, 0.0, 0.1775], ["Ga", 0.0, 0.75, 0.1775], ["Ga", 0.25, 0.5, 0.1775], ["Ga", 0.5, 0.25, 0.1775], ["Ga", 0.75, 0.0, 0.1775], ["Ga", 0.5, 0.75, 0.1775], ["Ga", 0.75, 0.5, 0.1775], ["P", 0.125, 0.125, 0.1331], ["P", 0.375, 0.375, 0.1331], ["P", 0.125, 0.625, 0.1331], ["P", 0.375, 0.875, 0.1331], ["P", 0.625, 0.125, 0.1331], ["P", 0.875, 0.375, 0.1331], ["P", 0.625, 0.625, 0.1331], ["P", 0.875, 0.875, 0.1331], ["Ga", 0.0026, 0.9966, 0.0897], ["Ga", 0.2548, 0.2496, 0.0882], ["Ga", 0.9957, 0.4965, 0.0876], ["Ga", 0.254, 0.7457, 0.0894], ["Ga", 0.5038, 0.9988, 0.0892], ["Ga", 0.7512, 0.2486, 0.0877], ["Ga", 0.5018, 0.4986, 0.0856], ["Ga", 0.7496, 0.7436, 0.0883], ["P", 0.126, 0.3716, 0.044], ["P", 0.3816, 0.1208, 0.0439], ["P", 0.1269, 0.8695, 0.0473], ["P", 0.3693, 0.624, 0.0406], ["P", 0.6281, 0.3673, 0.0415], ["P", 0.8787, 0.1172, 0.0427], ["P", 0.623, 0.8696, 0.0441], ["P", 0.8629, 0.6135, 0.0422], ["Ga", 0.0348, 0.2146, 0.0031], ["Ga", 0.2554, 0.9889, 0.0035], ["Ga", 0.0036, 0.7387, 0.0055], ["Ga", 0.2101, 0.5268, 0.9985], ["Ga", 0.5045, 0.2372, 0.9963], ["Ga", 0.7789, 0.9628, 0.0031], ["Ga", 0.469, 0.7792, 0.9995], ["Ga", 0.7475, 0.4839, 0.9904], ["O", 0.8359, 0.3842, 0.5802], ["O", 0.0648, 0.8315, 0.8206], ["O", 0.2703, 0.5965, 0.6349], ["O", 0.4656, 0.3961, 0.8803], ["Al", 0.202, 0.1604, 0.6269], ["Al", 0.3045, 0.6492, 0.5802], ["O", 0.2947, 0.5083, 0.5444], ["O", 0.6214, 0.479, 0.807], ["O", 0.1571, 0.0349, 0.797], ["O", 0.5699, 0.0474, 0.6671], ["O", 0.8439, 0.8026, 0.5523], ["O", 0.8886, 0.5823, 0.5296], ["Al", 0.9304, 0.0258, 0.8624], ["Al", 0.6796, 0.629, 0.826], ["O", 0.2308, 0.468, 0.9445], ["Al", 0.7314, 0.3823, 0.8341], ["Al", 0.777, 0.2816, 0.7562], ["O", 0.3581, 0.8895, 0.9716], ["O", 0.5547, 0.131, 0.4957], ["O", 0.6138, 0.2806, 0.6489], ["O", 0.4738, 0.5887, 0.4844], ["Al", 0.1598, 0.0901, 0.7447], ["Al", 0.8868, 0.0231, 0.7518], ["O", 0.1527, 0.1, 0.9758], ["Al", 0.8853, 0.9355, 0.5219], ["O", 0.9435, 0.6738, 0.6136], ["O", 0.7184, 0.959, 0.9459], ["O", 0.8456, 0.1313, 0.8972], ["O", 0.3811, 0.3868, 0.463], ["Al", 0.9498, 0.7536, 0.8446], ["O", 0.9019, 0.3496, 0.7188], ["O", 0.4134, 0.9135, 0.8746], ["O", 0.6115, 0.1631, 0.5754], ["O", 0.5305, 0.3821, 0.5411], ["O", 0.6059, 0.7755, 0.6412], ["Al", 0.2115, 0.8619, 0.532], ["Al", 0.6124, 0.2548, 0.5283], ["O", 0.2684, 0.2107, 0.7398], ["O", 0.233, 0.4736, 0.8692], ["O", 0.3624, 0.5859, 0.8059], ["O", 0.8583, 0.4404, 0.9476], ["O", 0.097, 0.4969, 0.7949], ["Al", 0.6042, 0.0379, 0.7267], ["Al", 0.6108, 0.6332, 0.9191], ["Al", 0.8872, 0.5366, 0.8997], ["O", 0.7677, 0.6823, 0.9241], ["O", 0.0092, 0.6376, 0.8846], ["Al", 0.5739, 0.3502, 0.9213], ["O", 0.6266, 0.2027, 0.9522], ["O", 0.8735, 0.8835, 0.4656], ["O", 0.1452, 0.2584, 0.6699], ["Al", 0.2482, 0.4484, 0.8137], ["O", 0.6229, 0.0535, 0.8666], ["Al", 0.7577, 0.6782, 0.5366], ["O", 0.9631, 0.3894, 0.8774], ["O", 0.384, 0.3662, 0.798], ["O", 0.0049, 0.1191, 0.7266], ["O", 0.1259, 0.6332, 0.5681], ["O", 0.5146, 0.1941, 0.7335], ["Al", 0.5726, 0.6449, 0.6085], ["Al", 0.4413, 0.9689, 0.8236], ["O", 0.7136, 0.3237, 0.889], ["O", 0.2764, 0.8119, 0.5809], ["Al", 0.1341, 0.1315, 0.5299], ["O", 0.749, 0.008, 0.5324], ["Al", 0.8164, 0.8343, 0.9289], ["O", 0.4953, 0.9665, 0.5889], ["O", 0.5712, 0.0084, 0.7857], ["O", 0.6834, 0.3898, 0.7262], ["Al", 0.5239, 0.9095, 0.6434], ["Al", 0.319, 0.3702, 0.9088], ["O", 0.5904, 0.7253, 0.7883], ["Al", 0.8545, 0.5405, 0.6084], ["O", 0.6645, 0.717, 0.4933], ["O", 0.4045, 0.3889, 0.6904], ["O", 0.7585, 0.1139, 0.7344], ["O", 0.6306, 0.8654, 0.7201], ["O", 0.8514, 0.0397, 0.8097], ["O", 0.3067, 0.7731, 0.4957], ["O", 0.1935, 0.2303, 0.4928], ["O", 0.1441, 0.2838, 0.8165], ["O", 0.6792, 0.2432, 0.8032], ["Al", 0.7638, 0.3231, 0.6312], ["O", 0.0019, 0.2456, 0.9458], ["Al", 0.1819, 0.8649, 0.7837], ["Al", 0.2559, 0.3372, 0.7044], ["Al", 0.5942, 0.0165, 0.5417], ["O", 0.5579, 0.6246, 0.8663], ["O", 0.0956, 0.6331, 0.9737], ["Al", 0.6843, 0.0889, 0.8172], ["O", 0.3677, 0.8866, 0.6542], ["O", 0.132, 0.7267, 0.7501], ["O", 0.616, 0.4951, 0.9497], ["Al", 0.4777, 0.4909, 0.833], ["Al", 0.4289, 0.7111, 0.7778], ["O", 0.8896, 0.8653, 0.7348], ["O", 0.4689, 0.6767, 0.5651], ["O", 0.0338, 0.3942, 0.5389], ["O", 0.9062, 0.2404, 0.6378], ["Al", 0.6899, 0.0943, 0.9143], ["O", 0.002, 0.0574, 0.5045], ["Al", 0.3784, 0.8157, 0.9155], ["O", 0.185, 0.9426, 0.7233], ["O", 0.2448, 0.0168, 0.5451], ["O", 0.7872, 0.5342, 0.8557], ["O", 0.3657, 0.1167, 0.8186], ["Al", 0.3697, 0.5558, 0.6815], ["O", 0.1028, 0.7611, 0.6663], ["O", 0.8919, 0.8752, 0.881], ["Al", 0.2051, 0.1454, 0.8397], ["O", 0.1263, 0.581, 0.4742], ["O", 0.9043, 0.408, 0.4628], ["Al", 0.4867, 0.7391, 0.5081], ["Al", 0.811, 0.5013, 0.7096], ["Al", 0.2123, 0.8852, 0.6709], ["O", 0.2139, 0.4921, 0.7135], ["O", 0.8126, 0.7294, 0.8083], ["Al", 0.8729, 0.2955, 0.9127], ["Al", 0.5268, 0.1547, 0.6239], ["Al", 0.1249, 0.1606, 0.9227], ["O", 0.5195, 0.5724, 0.6553], ["O", 0.722, 0.6439, 0.719], ["Al", 0.4201, 0.4578, 0.5143], ["O", 0.1792, 0.0027, 0.6322], ["O", 0.0794, 0.0796, 0.8756], ["Al", 0.0026, 0.3313, 0.5947], ["Al", 0.1015, 0.569, 0.745], ["O", 0.2622, 0.7158, 0.9085], ["O", 0.5111, 0.7395, 0.9432], ["O", 0.0548, 0.8374, 0.5288], ["O", 0.2491, 0.2237, 0.8948], ["Al", 0.1397, 0.5118, 0.5281], ["O", 0.3619, 0.1502, 0.6193], ["O", 0.4315, 0.6709, 0.7201], ["Al", 0.8759, 0.4141, 0.5211], ["O", 0.5104, 0.9034, 0.5033], ["O", 0.7539, 0.3025, 0.5052], ["O", 0.7088, 0.6019, 0.5836], ["Al", 0.1694, 0.5914, 0.9068], ["O", 0.0286, 0.4653, 0.6257], ["Al", 0.7309, 0.7747, 0.7572], ["Al", 0.0042, 0.7604, 0.7146], ["Al", 0.9829, 0.7191, 0.5588], ["Al", 0.0965, 0.6162, 0.6308], ["Al", 0.4046, 0.2197, 0.7765], ["Al", 0.5538, 0.3264, 0.7011], ["Al", 0.013, 0.3765, 0.823], ["Al", 0.9834, 0.2445, 0.6883], ["O", 0.3503, 0.8524, 0.7899], ["O", 0.1075, 0.2058, 0.5826], ["O", 0.9582, 0.5978, 0.717], ["O", 0.868, 0.3532, 0.7997], ["O", 0.4286, 0.3221, 0.9534], ["O", 0.8986, 0.8519, 0.9787], ["Al", 0.3249, 0.9669, 0.5986], ["O", 0.7841, 0.4733, 0.6535], ["Al", 0.5828, 0.7018, 0.6947]]}, "definitions": "The barrier for holes is the channel's valence edge less the insulator's, and that for electrons is the insulator's conduction edge less the channel's. By our own rule, the glass's valence edge passes over one filled level for every 20 anions, which in oxides usually puts it 0.2 to 0.7 eV under the highest, and with nitrogen can put it further. Its conduction edge passes over up to as many empty levels that are spread over fewer than ten atoms.", "run_times": ["r²SCAN and HSE06 on the channel's crystal in our DFT code (8 atoms): 15 s on 16 vCPUs (AMD EPYC).", "melt, quench and vibrations of the glass with PET-MAD, 6 runs (125 atoms): 1,840 to 2,189 s each on 4 vCPUs (Intel Xeon).", "r²SCAN relaxation of the glass in our DFT code, 6 runs (125 atoms): 111 to 282 s each on 16 vCPUs (AMD EPYC, Intel Xeon).", "levels of the glass in our DFT code, once with HSE06 and twice with dielectric-dependent PBE0, 6 runs (125 atoms): 141 to 354 s each on 16 vCPUs (AMD EPYC, Intel Xeon).", "melt and quench of the insulator on the channel with PET-MAD, 10 runs (245 atoms): 577 to 1,323 s each on 16 vCPUs (AMD EPYC, Intel Xeon).", "r²SCAN relaxation of the stack in our DFT code, 10 runs (245 atoms): 90 to 177 s each on 16 vCPUs (AMD EPYC)."]}